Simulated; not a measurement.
{"formula": "SnWO4", "space_group": "P2_1/c", "property": "phonon spectrum", "method": {"name": "harmonic phonons by finite displacements in r²SCAN", "program": "The DFT code for the forces and phonopy 4.13 for the interpolation, with our own scripts for the force constants and sums", "known_error": "In our tests of r²SCAN on insulators without moments, the highest optical frequency at Γ, without any longitudinal shift, was typically 1.3% from the measured one (91 crystals) and the entropy at 298 K 1.2% (62), with nine in ten within about 6 and 4%, but one soft polar mode was 30% too low."}, "notes": ["The force constants are from frozen waves at 8 distinct wavevectors, on a superlattice that is at least 9 Å across.", "The LO–TO splitting is from Born charges and ε∞ found by perturbation theory with r²SCAN.", "The optical frequencies at Γ are without the shift of the longitudinal modes.", "The sums over the modes are given whether or not the crystal survives to each temperature, and leave out anharmonicity and thermal expansion.", "An instability between the calculated wavevectors could be missed, as could a weak one to a uniform strain.", "The Debye temperature is that of a Debye spectrum with the same mean frequency, and can lie far from the usual one, which rests on the sound waves.", "The dispersion's lines are in the reciprocal axes of the conventional cell, and run from Γ up to the wave that doubles the primitive cell. A point with * is interpolated, which is least sure for the lowest branches, and can make a real mode imaginary. At ζ = 0 the longitudinal modes have their shift for that direction. On a superlattice under 10 Å across, a low mode with * can be off by half or more, as one was in our test of HfVGe. Here the interpolation may well make the lowest modes too soft.", "Wavevectors q are in the reciprocal axes of the conventional cell.", "The values leave out spin–orbit coupling.", "The remaining notes are on the crystal's structure and ground state.", "The gap in r²SCAN is typically 20 to 30% too narrow, by our tests."], "caution": "Some of these results are doubtful; see the notes after them.", "structure": {"cell": {"a": 5.467, "b": 4.932, "c": 13.456, "beta": 104.78}, "sites": [["Sn", "4e", 0.1793, 0.2396, 0.1568], ["W", "4e", 0.3775, 0.2427, 0.9253], ["O", "4e", 0.0769, 0.1072, 0.371], ["O", "4e", 0.2753, 0.5471, 0.4927], ["O", "4e", 0.4032, 0.0558, 0.5701], ["O", "4e", 0.4225, 0.0958, 0.8082]], "relaxed_in": "r²SCAN", "starting_structure": "a guess, made by putting other elements into another crystal's structure, and relaxing or resizing it with learned potentials"}, "values": {"has_imaginary_modes": false, "highest_frequency_cm-1": 895, "optical_frequencies_at_gamma_cm-1": [36, 37, 41, 44, 70, 72, 76, 78, 80, 87, 88, 107, 111, 112, 131, 143, 148, 151, 154, 158, 163, 172, 196, 198, 204, 206, 215, 216, 219, 254, 257, 264, 265, 271, 275, 306, 312, 316, 320, 347, 368, 374, 380, 381, 393, 397, 400, 438, 463, 477, 479, 510, 513, 570, 576, 650, 654, 685, 698, 707, 720, 731, 736, 751, 761, 860, 863, 864, 873], "highest_longitudinal_frequency_at_gamma_cm-1": 895, "frequencies_at_zone_boundary_cm-1": {"q = (0, 0, 1/2)": [21, 21, 25, 25, 47, 47, 53, 53, 68, 68, 81, 81, 86, 86, 111, 111, 133, 133, 144, 144, 156, 156, 164, 164, 197, 197, 203, 203, 209, 209, 218, 218, 254, 254, 266, 266, 273, 273, 312, 312, 316, 316, 368, 368, 377, 377, 384, 384, 418, 418, 464, 464, 478, 478, 511, 511, 573, 573, 652, 652, 702, 702, 725, 725, 742, 742, 769, 769, 862, 862, 876, 876], "q = (1/2, 0, 0)": [35, 46, 51, 59, 66, 70, 72, 74, 78, 84, 85, 88, 93, 95, 100, 106, 133, 140, 142, 148, 154, 157, 167, 167, 195, 196, 198, 204, 223, 224, 227, 229, 254, 271, 275, 278, 284, 287, 296, 296, 315, 323, 353, 356, 369, 379, 380, 383, 399, 412, 414, 422, 476, 479, 505, 509, 579, 605, 659, 673, 683, 684, 697, 702, 755, 772, 786, 810, 871, 871, 876, 878], "q = (1/2, 0, 1/2)": [49, 49, 53, 53, 68, 68, 71, 71, 81, 81, 84, 84, 96, 96, 101, 101, 134, 134, 143, 143, 160, 160, 164, 164, 193, 193, 208, 208, 219, 219, 230, 230, 264, 264, 274, 274, 290, 290, 291, 291, 320, 320, 359, 359, 367, 367, 387, 387, 406, 406, 417, 417, 477, 477, 507, 507, 593, 593, 662, 662, 689, 689, 698, 698, 760, 760, 801, 801, 871, 871, 877, 877], "q = (1/2, 1/2, 1/2)": [50, 50, 51, 51, 65, 65, 70, 70, 80, 80, 93, 93, 95, 95, 120, 120, 130, 130, 138, 138, 162, 162, 181, 181, 191, 191, 206, 206, 210, 210, 235, 235, 240, 240, 274, 274, 289, 289, 299, 299, 336, 336, 336, 336, 386, 386, 386, 386, 402, 402, 425, 425, 499, 499, 501, 501, 624, 624, 629, 629, 700, 700, 712, 712, 735, 735, 745, 745, 855, 855, 873, 873], "q = (1/2, 1/2, 0)": [52, 52, 52, 52, 61, 61, 70, 70, 79, 79, 91, 91, 98, 98, 122, 122, 127, 127, 138, 138, 163, 163, 183, 183, 188, 188, 201, 201, 215, 215, 230, 230, 245, 245, 273, 273, 288, 288, 299, 299, 334, 334, 337, 337, 378, 378, 396, 396, 403, 403, 423, 423, 498, 498, 502, 502, 621, 621, 632, 632, 696, 696, 723, 723, 724, 724, 748, 748, 855, 855, 873, 873], "q = (0, 1/2, 1/2)": [54, 54, 59, 59, 70, 70, 71, 71, 85, 85, 90, 90, 103, 103, 113, 113, 137, 137, 141, 141, 169, 169, 177, 177, 188, 188, 198, 198, 209, 209, 250, 250, 263, 263, 266, 266, 297, 297, 298, 298, 331, 331, 357, 357, 372, 372, 373, 373, 412, 412, 412, 412, 496, 496, 497, 497, 623, 623, 637, 637, 690, 690, 701, 701, 766, 766, 772, 772, 865, 865, 868, 868], "q = (0, 1/2, 0)": [54, 54, 60, 60, 67, 67, 76, 76, 82, 82, 89, 89, 102, 102, 113, 113, 137, 137, 141, 141, 168, 168, 179, 179, 190, 190, 197, 197, 208, 208, 254, 254, 254, 254, 270, 270, 297, 297, 299, 299, 331, 331, 357, 357, 369, 369, 376, 376, 410, 410, 414, 414, 495, 495, 499, 499, 616, 616, 645, 645, 691, 691, 700, 700, 767, 767, 772, 772, 865, 865, 868, 868]}, "dispersion_cm-1": {"(ζ, 0, 0)": {"ζ = 0": [0, 0, 0, 37, 37, 41, 44, 70, 72, 76, 80, 87, 88, 90, 107, 112, 128, 131, 143, 148, 154, 158, 163, 172, 196, 198, 198, 204, 206, 216, 219, 226, 253, 257, 264, 265, 271, 286, 306, 312, 316, 320, 361, 368, 374, 381, 385, 397, 400, 404, 438, 463, 477, 479, 510, 513, 570, 611, 650, 654, 690, 698, 707, 720, 731, 751, 761, 797, 860, 864, 873, 893], "ζ = 1/4*": [20, 32, 38, 46, 49, 54, 61, 71, 73, 74, 86, 88, 92, 95, 108, 113, 120, 133, 143, 151, 156, 161, 168, 169, 194, 195, 202, 202, 211, 215, 225, 229, 247, 265, 274, 275, 278, 291, 305, 305, 311, 316, 358, 361, 367, 380, 384, 390, 406, 413, 421, 440, 477, 480, 507, 511, 577, 606, 657, 661, 686, 696, 700, 707, 740, 749, 794, 802, 863, 863, 878, 888], "ζ = 1/2": [35, 46, 51, 59, 66, 70, 72, 74, 78, 84, 85, 88, 93, 95, 100, 106, 133, 140, 142, 148, 154, 157, 167, 167, 195, 196, 198, 204, 223, 224, 227, 229, 254, 271, 275, 278, 284, 287, 296, 296, 315, 323, 353, 356, 369, 379, 380, 383, 399, 412, 414, 422, 476, 479, 505, 509, 579, 605, 659, 673, 683, 684, 697, 702, 755, 772, 786, 810, 871, 871, 876, 878]}, "(0, ζ, 0)": {"ζ = 0": [0, 0, 0, 36, 38, 41, 44, 70, 73, 76, 78, 87, 88, 101, 107, 111, 112, 131, 143, 151, 151, 154, 158, 163, 172, 196, 204, 206, 209, 215, 216, 220, 256, 257, 264, 265, 275, 306, 312, 316, 320, 347, 351, 370, 374, 380, 383, 393, 397, 400, 438, 464, 477, 479, 510, 513, 576, 641, 650, 654, 685, 698, 707, 731, 736, 751, 756, 801, 860, 863, 864, 881], "ζ = 1/4*": [36, 40, 51, 55, 58, 62, 69, 70, 73, 81, 87, 90, 94, 99, 103, 114, 120, 132, 144, 148, 153, 160, 167, 170, 180, 192, 200, 212, 213, 219, 220, 238, 245, 259, 268, 278, 297, 302, 307, 310, 319, 343, 346, 362, 370, 376, 383, 388, 394, 396, 429, 444, 484, 485, 505, 509, 593, 634, 648, 649, 684, 700, 701, 712, 751, 756, 764, 785, 861, 867, 869, 877], "ζ = 1/2": [54, 54, 60, 60, 67, 67, 76, 76, 82, 82, 89, 89, 102, 102, 113, 113, 137, 137, 141, 141, 168, 168, 179, 179, 190, 190, 197, 197, 208, 208, 254, 254, 254, 254, 270, 270, 297, 297, 299, 299, 331, 331, 357, 357, 369, 369, 376, 376, 410, 410, 414, 414, 495, 495, 499, 499, 616, 616, 645, 645, 691, 691, 700, 700, 767, 767, 772, 772, 865, 865, 868, 868]}, "(0, 0, ζ)": {"ζ = 0": [0, 0, 0, 37, 38, 41, 44, 70, 72, 76, 79, 80, 87, 88, 107, 112, 131, 131, 143, 148, 154, 156, 158, 172, 196, 197, 198, 204, 206, 215, 216, 219, 253, 257, 264, 266, 271, 276, 306, 312, 316, 320, 368, 369, 374, 380, 381, 397, 400, 426, 463, 466, 477, 479, 510, 513, 570, 577, 650, 654, 698, 707, 720, 731, 734, 751, 761, 774, 860, 864, 873, 877], "ζ = 1/4*": [10, 13, 28, 31, 34, 44, 47, 68, 68, 73, 80, 82, 84, 88, 109, 112, 132, 132, 143, 146, 155, 156, 160, 169, 196, 197, 200, 203, 207, 213, 217, 219, 254, 256, 265, 266, 271, 275, 308, 313, 316, 318, 368, 369, 375, 380, 381, 390, 408, 424, 463, 465, 477, 479, 510, 512, 571, 576, 650, 653, 699, 706, 721, 729, 737, 747, 764, 772, 860, 864, 874, 877], "ζ = 1/2": [21, 21, 25, 25, 47, 47, 53, 53, 68, 68, 81, 81, 86, 86, 111, 111, 133, 133, 144, 144, 156, 156, 164, 164, 197, 197, 203, 203, 209, 209, 218, 218, 254, 254, 266, 266, 273, 273, 312, 312, 316, 316, 368, 368, 377, 377, 384, 384, 418, 418, 464, 464, 478, 478, 511, 511, 573, 573, 652, 652, 702, 702, 725, 725, 742, 742, 769, 769, 862, 862, 876, 876]}}, "density_of_states": {"bin_width_cm-1": 50, "percent_of_modes": [3, 15, 9, 9, 8, 8, 6, 8, 5, 3, 3, 1, 4, 4, 4, 3, 0, 6]}, "mean_frequency_cm-1": 343, "mean_frequency_by_element_cm-1": {"Sn": 108, "W": 191, "O": 439}, "debye_temperature_of_the_mean_frequency_K": 658, "widest_gap_cm-1": 57, "branch_groups": [{"branches": 52, "range_cm-1": [0, 465], "kinetic_energy_percent": {"O": 56, "Sn": 23, "W": 21}}, {"branches": 4, "range_cm-1": [475, 513], "kinetic_energy_percent": {"O": 99}}, {"branches": 4, "range_cm-1": [570, 673], "kinetic_energy_percent": {"O": 94}}, {"branches": 8, "range_cm-1": [683, 817], "kinetic_energy_percent": {"O": 93}}, {"branches": 4, "range_cm-1": [855, 895], "kinetic_energy_percent": {"O": 97}}], "zero_point_energy_meV_per_atom": 63.7, "vibrational_free_energy_meV_per_atom": {"50 K": 63, "100 K": 60, "200 K": 48, "298 K": 27, "600 K": -73, "1000 K": -260}, "vibrational_entropy_J_per_K_mol_atoms": {"50 K": 2.9, "100 K": 7.8, "200 K": 16.7, "298 K": 23.7, "600 K": 38.7, "1000 K": 50.8}, "isochoric_heat_capacity_J_per_K_mol_atoms": {"50 K": 4.8, "100 K": 9.7, "200 K": 15.9, "298 K": 19.2, "600 K": 23.1, "1000 K": 24.2}, "isochoric_specific_heat_at_298_K_J_per_g_K": 0.315, "mean_on_site_force_constant_N_per_m": {"Sn": 114, "W": 744, "O": 233}, "rms_displacement_along_one_axis_at_298_K_Å": null, "rms_displacement_along_one_axis_at_0_K_Å": null, "rms_displacement_by_axis_at_298_K_Å": null}, "measured": ["Measured on SnWO4 (Pnna): highest zone-centre phonon 778 cm⁻¹ (powder, micro-Raman spectroscopy).", "Measured on SnWO4 (phase not stated): standard entropy 151 J/(mol K) (298 K)."], "ground_state": {"method": "r²SCAN", "program": "dft", "energy_above_hull_meV_per_atom": 26, "magnetic_order": "none"}, "notes_on_the_results": {"notes": ["No mode is imaginary at the wavevectors that were calculated. Between them the interpolation dips to 6i cm⁻¹ in a few modes, which is probably its own error.", "The zone's boundary is listed only where a wave doubles the cell. The softest mode there has 50% of its kinetic energy on W, 33% on Sn and 17% on O, and moves the atoms mostly along a.", "The displacements are unsettled and may be far off, and the sums at 50 to 200 K are less sure than the rest, since they rest on the longest waves, which the interpolation makes too soft.", "The remaining notes are on the crystal's structure and ground state.", "Another structure of this formula, a measured one (COD 9007595) in space group Pnna, lies 24 meV per atom below the crystal."]}, "run_times": {"this_property": ["r²SCAN single point, 164 runs: from 7 s (24 atoms, 96 k-points) to 99 s (48 atoms, 48 k-points) on 16 vCPUs, summing to 94 min.", "r²SCAN DFPT permittivity and Born charges with their ground state (24 atoms, 50 k-points, further k-points of its own for the field's response): 40 s on 16 vCPUs (Intel Xeon).", "phonopy, phonon spectrum and thermal properties from given force constants (24 atoms): 7 s on 4 vCPUs (AMD EPYC).", "phonopy, phonon density of states from given force constants (24 atoms): 3 s on 4 vCPUs (AMD EPYC).", "phonopy, phonon dispersion from given force constants (24 atoms): 1 s on 4 vCPUs (AMD EPYC).", "Together these used 25 vCPU-hours."]}}